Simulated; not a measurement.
{"material": "amorphous Si₃N₄", "defect": "interstitial N", "method": "These results are calculated by density functional theory, in the hybrid HSE06 unless a key names another functional. The film is modelled by 6 periodic cells, with no surface, which were chosen from 32 for a low energy, a wide gap and few dangling bonds. First learned NEP potentials quenched them from the melt at about 20 K/ps and a chosen density, with springs against gas molecules, and the learned PET-MAD-S 1.6 annealed those. r²SCAN then aged each by keeping whichever of over 100 local disturbances lowered it, and r²SCAN+rVV10 relaxed it to zero stress. Plain r²SCAN then relaxed its atoms once more. Each site is a random hollow of a cell. The film only relaxes about the defect, and isn't melted or annealed with it. The search can move the defect by a bond or more, and to another place at each charge. Our plane-wave PAW DFT code relaxed each charge at fixed volume and spin, first in r²SCAN (500 eV) from distorted starts and from the neighbouring charges' structures, and then in HSE06 (450 eV) from the best of those, at Γ. Spin–orbit coupling and zero-point motion are left out. Charged cells have Kumagai and Oba's correction, and vertical levels that of Gake et al., both in our own code, with the film's dielectric constants from perturbation theory in r²SCAN, at Γ in one to three of its cells.", "known_error": "In our tests, mostly on vacancies, H and main-group guests in oxides and nitrides, a site's thermodynamic level in HSE06 moved by 0.05 eV in VASP at the same structures (root mean square), by 0.2 in a cell four times as large, and by 0.2 with 60% more starts, which moved a mean of six sites by 0.1. Most hardly moved, and a few by 1 eV or more. Those starts moved HSE06's vertical levels by 0.4 eV, and formation energies in both HSE06 and r²SCAN by 0.2, apart from two sites in Si₃N₄. Where we compared them, HSE06's gaps of such cells lay from about 1.5 eV under measured ones (SiO₂ and AlN) to about 1 over (Nb₂O₅), so whether a level near an edge is in a real film's gap isn't settled.", "check_against_measurements": "We found no measured level of an identified defect in an amorphous nitride. In HSE06, eleven vertical levels in amorphous oxides were 0.9 eV from measured absorption, photoemission and detrapping energies (root mean square), which misses our bar of 0.6, though an absorption also has the attraction that these leave out. The error in a change was 1.2 eV, against 2.1 for predicting none. HSE06's thermodynamic levels in two silicate glasses failed against redox potentials in melts: under 80% of pairs were in order, and changes were worse than predicting none. A melt compensates each charge and these cells don't, and the errors follow the defect's charge, by about 1 eV for each unit.", "definitions": "A level is the Fermi level at which two relaxed charges are equal in energy, whatever barrier lies between them. A vertical level keeps the atoms of its first charge, and has no attraction between electron and hole. Each method's edges are its own highest filled and lowest empty levels of the same cell with nothing added. They can be tail states, and they and the film's own traps can lie on the miscoordinated atoms that a fast quench leaves. U is the level at which a charge gains an electron less that at which it loses one. It is given only at sites where every carrier is on or beside the defect, so its mean needn't be the difference of the mean levels. A carrier counts as spread if under about half of it lies in a sphere of 15 atoms' volume. So small a cell can't hold a shallow, hydrogen-like state. A state with no unpaired electron is spin-restricted. Each method has its own state of each charge, which is the lowest that it found, except that one with a spread carrier has to be 0.7 eV lower to count, and one with a carrier trapped elsewhere 0.5 eV. Charges that weren't tried can be lower, as the film itself can trap further carriers. A bond is any contact within 0.45 Å of the covalent radii's sum that no third atom bridges at over 80°. Formation energies have the Fermi level at the method's own valence edge, and exchange atoms with N₂ molecules. They leave out what the glass itself gained, where undoing the defect shows a gain. An atom's spin or share is that in its Voronoi cell.", "charges_tried": ["+1", "0", "−1", "−2", "−3"], "site": "3 of 6", "place_angstrom": [5.45, 2.05, 8.25], "the_host_cells_atoms_by_number_of_bonds_in_r2scan": {"N": {"2": 2, "3": 58, "4": 4}, "Si": {"4": 46, "5": 2}}, "structure_before_relaxing_made_from_the_r2scan_host": {"lattice_angstrom": [[10.363, -0.041, -0.136], [-0.044, 10.863, -0.003], [-0.137, -0.004, 10.615]], "positions_angstrom": {"N1": [3.04, 2.51, 8.43], "N2": [-0.09, 9.05, 1.24], "N3": [1.96, 9.87, 6.26], "N4": [-0.07, 11.38, 4.75], "N5": [0.28, 3.41, 8.57], "N6": [6.81, 1.57, 6.49], "N7": [0.49, 6.35, 8.91], "N8": [5.92, 7.85, 3.99], "N9": [4.31, 0.57, 6.84], "N10": [3.05, 3.86, 4.14], "N11": [4.93, 1.54, 4.39], "N12": [10.06, 4.34, 0.41], "N13": [9.51, 6.53, 1.94], "N14": [2.11, 1.58, 4.83], "N15": [7.26, 5.48, 0.38], "N16": [8.99, 7.84, 4.51], "N17": [4.69, 0.67, 9.92], "N18": [4.78, 9.0, 10.05], "N19": [0.64, 0.8, 7.42], "N20": [9.69, 5.72, 6.24], "N21": [2.15, 7.24, 5.91], "N22": [6.83, 2.34, 9.8], "N23": [4.6, 6.34, 0.4], "N24": [0.63, 3.12, 2.92], "N25": [9.13, 1.8, 0.97], "N26": [2.05, 4.66, 6.71], "N27": [8.69, 7.51, 9.84], "N28": [7.23, 5.23, 6.66], "N29": [8.1, 3.93, 2.38], "N30": [4.66, 8.51, 6.81], "N31": [4.69, 3.41, 6.43], "N32": [3.4, 6.92, 8.5], "N33": [0.88, 5.75, 4.14], "N34": [4.54, 5.79, 5.53], "N35": [4.69, 3.61, 0.44], "N36": [1.81, 2.39, 0.62], "N37": [10.05, 8.76, 7.19], "N38": [7.55, 8.2, 1.79], "N39": [2.55, 10.18, 0.77], "N40": [6.65, 3.65, 4.76], "N41": [8.69, -0.62, 2.88], "N42": [6.31, 1.79, 1.8], "N43": [3.6, 1.41, 2.37], "N44": [8.1, 1.71, 3.92], "N45": [7.56, 7.81, 6.54], "N46": [8.73, 0.95, 8.56], "N47": [0.87, 8.62, 3.64], "N48": [9.04, 2.95, 6.47], "N49": [3.75, 7.38, 2.89], "N50": [0.96, 0.48, 2.42], "N51": [7.62, 5.99, 4.08], "N52": [3.59, 9.48, 4.52], "N53": [2.67, 10.45, 8.66], "N54": [5.63, 10.14, 2.57], "N55": [8.56, 5.0, 8.76], "N56": [6.17, 7.05, 8.76], "N57": [2.23, 7.42, 0.35], "N58": [7.39, 10.55, 0.2], "N59": [5.56, 5.2, 2.7], "N60": [2.22, 4.71, 9.71], "N61": [8.18, 10.38, 5.86], "N62": [0.71, 9.08, 9.41], "N63": [2.53, 4.99, 1.76], "N64": [6.62, 9.94, 8.14], "Si65": [9.86, 1.98, 7.73], "Si66": [3.51, 10.14, 10.1], "Si67": [7.54, 6.21, 9.46], "Si68": [3.42, 2.16, 3.93], "Si69": [7.61, 0.29, 7.33], "Si70": [-0.07, 7.1, 3.56], "Si71": [3.61, 1.02, 8.36], "Si72": [1.25, 0.56, 5.87], "Si73": [4.93, 6.43, 3.76], "Si74": [6.28, 8.32, 7.52], "Si75": [5.98, 10.22, 9.72], "Si76": [1.0, 5.84, 5.91], "Si77": [5.22, 0.94, 2.8], "Si78": [3.81, 9.92, 6.21], "Si79": [7.52, 7.58, 3.44], "Si80": [2.05, 8.69, 4.9], "Si81": [8.7, 0.21, 4.36], "Si82": [7.75, 2.52, 5.39], "Si83": [1.98, 3.71, 8.28], "Si84": [2.07, 6.41, 9.5], "Si85": [8.74, 4.54, 7.14], "Si86": [10.15, 4.77, 9.37], "Si87": [2.92, 3.82, 0.46], "Si88": [9.01, 7.86, 0.9], "Si89": [2.27, 0.89, 1.43], "Si90": [0.0, 9.91, 2.71], "Si91": [6.99, 4.6, 3.44], "Si92": [5.61, 5.08, 0.93], "Si93": [0.8, 1.6, 3.7], "Si94": [5.21, 1.77, 6.05], "Si95": [1.71, 4.5, 3.22], "Si96": [7.26, 9.9, 1.81], "Si97": [1.07, 9.98, 7.97], "Si98": [3.63, 7.11, 6.8], "Si99": [0.2, 2.86, 1.2], "Si100": [5.88, 4.57, 6.0], "Si101": [3.42, 4.32, 5.73], "Si102": [7.94, 2.22, 2.23], "Si103": [5.66, 2.2, 0.15], "Si104": [3.22, 6.58, 1.46], "Si105": [8.75, 5.05, 1.27], "Si106": [8.83, 8.81, 6.04], "Si107": [4.71, 7.31, 9.63], "Si108": [1.38, 8.93, 0.37], "Si109": [10.0, 7.84, 8.69], "Si110": [8.15, 6.4, 5.68], "Si111": [8.03, 1.26, 10.16], "Si112": [4.7, 8.87, 3.36], "N113": [5.45, 2.05, 8.25]}}, "gap_in_hse06_ev": 4.19, "gap_in_r2scan_ev": 3.3, "levels": [{"charges": "+1/0", "above_valence_edge_in_hse06_ev": 1.41, "below_conduction_edge_in_hse06_ev": 2.77, "above_valence_edge_in_r2scan_ev": 0.73}, {"charges": "0/−1", "above_valence_edge_in_hse06_ev": 1.4, "below_conduction_edge_in_hse06_ev": 2.79, "above_valence_edge_in_r2scan_ev": 0.97}, {"charges": "−1/−2", "above_valence_edge_in_hse06_ev": 1.98, "below_conduction_edge_in_hse06_ev": 2.21, "above_valence_edge_in_r2scan_ev": 1.24, "notes_on_hse06": ["Here a carrier lies mainly on the film's atoms beyond the defect's first neighbours at charge −2, in a trap that the film has anyway or that the defect made, or the defect has moved."]}, {"charges": "−2/−3", "above_valence_edge_in_hse06_ev": 1.68, "below_conduction_edge_in_hse06_ev": 2.51, "above_valence_edge_in_r2scan_ev": 1.12, "notes_on_hse06": ["Here a carrier lies mainly on the film's atoms beyond the defect's first neighbours at charge −2, in a trap that the film has anyway or that the defect made, or the defect has moved."]}, {"charges": "+1/−1", "above_valence_edge_in_hse06_ev": 1.4, "below_conduction_edge_in_hse06_ev": 2.78, "above_valence_edge_in_r2scan_ev": 0.85}, {"charges": "−1/−3", "above_valence_edge_in_hse06_ev": 1.83, "below_conduction_edge_in_hse06_ev": 2.36, "above_valence_edge_in_r2scan_ev": 1.18}], "vertical_levels": [{"from_charge": "+1", "to_charge": "0", "above_valence_edge_in_hse06_ev": 3.68, "below_conduction_edge_in_hse06_ev": 0.5}, {"from_charge": "0", "to_charge": "+1", "above_valence_edge_in_hse06_ev": -0.06, "below_conduction_edge_in_hse06_ev": 4.24, "notes_on_hse06": ["Here it lies within the valence band."]}, {"from_charge": "0", "to_charge": "−1", "above_valence_edge_in_hse06_ev": 3.54, "below_conduction_edge_in_hse06_ev": 0.65}], "u_by_charge_in_hse06_ev": {"0": -0.02}, "states_in_hse06": [{"charge": "+1", "unpaired_electrons": 2, "carriers": "on or beside the defect", "lowest_of_the_charges_tried_at_fermi_levels": "below 1.40 eV", "formation_energy_in_hse06_ev": 1.02, "formation_energy_in_r2scan_ev": 1.49, "correction_included_in_hse06_ev": 0.3, "bonds_of_the_added_N": "N at 1.31 Å", "N_atoms_that_moved_over_1.2_angstrom_and_may_have_moved_the_defect": 1, "new_bonds_between_anions": ["N22–N113 at 1.31 Å"], "atoms_with_most_spin": [{"atom": "N113", "spin": 1.5}, {"atom": "N22", "spin": 0.24, "from_the_added_atom_angstrom": 1.3, "bonds": "N at 1.31, Si at 1.73, Si at 1.79 Å"}], "other_minima": [{"uncorrected_energy_over_this_in_hse06_ev": 0.18, "unpaired_electrons": 0}, {"uncorrected_energy_over_this_in_hse06_ev": 0.38, "unpaired_electrons": 0}], "unpaired_electrons_tried_in_either_method": [0, 2], "starts": {"HSE06": 3, "r²SCAN": 26}, "largest_force_ev_per_angstrom": 0.019, "relaxed_positions_of_atoms_that_moved_over_0.15_angstrom": {"Si103": [5.52, 2.14, 0.28], "N113": [6.59, 3.04, 8.83]}}, {"charge": "0", "unpaired_electrons": 1, "carriers": "on or beside the defect", "formation_energy_in_hse06_ev": 2.43, "formation_energy_in_r2scan_ev": 2.23, "bonds_of_the_added_N": "N at 1.33, Si at 1.72 Å", "N_atoms_that_moved_over_1.2_angstrom_and_may_have_moved_the_defect": 1, "new_bonds_between_anions": ["N22–N113 at 1.33 Å"], "atoms_with_most_spin": [{"atom": "N113", "spin": 0.61}, {"atom": "N22", "spin": 0.23, "from_the_added_atom_angstrom": 1.3, "bonds": "N at 1.33, Si at 1.73, Si at 1.79 Å"}], "unpaired_electrons_tried_in_either_method": [1, 3], "starts": {"HSE06": 1, "r²SCAN": 26}, "largest_force_ev_per_angstrom": 0.03, "relaxed_positions_of_atoms_that_moved_over_0.15_angstrom": {"N16": [9.02, 8.07, 4.34], "N20": [9.77, 5.99, 6.22], "N28": [7.02, 5.07, 6.84], "N48": [8.88, 2.96, 6.64], "N51": [7.62, 6.0, 4.3], "Si85": [7.86, 3.93, 7.79], "Si110": [8.15, 6.13, 5.99], "Si111": [8.12, 1.14, 10.21], "N113": [6.72, 3.14, 8.81]}}, {"charge": "−1", "unpaired_electrons": 0, "carriers": "on or beside the defect", "lowest_of_the_charges_tried_at_fermi_levels": "above 1.40 eV and below 1.83 eV", "formation_energy_in_hse06_ev": 3.83, "formation_energy_in_r2scan_ev": 3.2, "correction_included_in_hse06_ev": 0.05, "bonds_of_the_added_N": "N at 1.46, Si at 1.72, Si at 1.77 Å", "N_atoms_that_moved_over_1.2_angstrom_and_may_have_moved_the_defect": 1, "new_bonds_between_anions": ["N17–N113 at 1.46 Å"], "other_minima": [{"uncorrected_energy_over_this_in_hse06_ev": 0.19, "unpaired_electrons": 0, "carriers": "some trapped elsewhere in the film"}, {"uncorrected_energy_over_this_in_hse06_ev": 0.2, "unpaired_electrons": 0}], "unpaired_electrons_tried_in_either_method": [0, 2], "starts": {"HSE06": 3, "r²SCAN": 28}, "largest_force_ev_per_angstrom": 0.011, "relaxed_positions_of_atoms_that_moved_over_0.15_angstrom": {"N1": [2.58, 2.56, 7.51], "N5": [0.17, 3.35, 8.7], "N10": [2.95, 3.75, 4.39], "N17": [4.76, 0.42, 10.11], "N19": [0.51, 0.74, 7.36], "N26": [1.93, 4.77, 6.8], "N34": [4.67, 5.96, 5.55], "N35": [4.74, 3.77, 0.55], "N53": [2.59, 10.65, 8.65], "Si71": [3.43, 1.24, 8.17], "Si83": [1.75, 3.8, 8.28], "Si101": [3.05, 3.64, 6.16], "Si103": [5.65, 2.4, 0.05], "N113": [4.31, 1.7, 9.57]}}, {"charge": "−2", "unpaired_electrons": 1, "carriers": "some trapped elsewhere in the film", "formation_energy_in_hse06_ev": 5.81, "formation_energy_in_r2scan_ev": 4.43, "correction_included_in_hse06_ev": 0.32, "bonds_of_the_added_N": "Si at 1.71, Si at 1.76, Si at 1.88 Å", "N_atoms_that_moved_over_1.2_angstrom_and_may_have_moved_the_defect": 2, "atoms_with_most_spin": [{"atom": "N22", "spin": 0.78, "from_the_added_atom_angstrom": 3.3, "bonds": "Si at 1.75, Si at 1.75 Å"}], "other_minima": [{"uncorrected_energy_over_this_in_hse06_ev": 0.78, "unpaired_electrons": 1, "carriers": "on or beside the defect"}], "unpaired_electrons_tried_in_either_method": [1], "starts": {"HSE06": 3, "r²SCAN": 28}, "largest_force_ev_per_angstrom": 0.018, "relaxed_positions_of_atoms_that_moved_over_0.15_angstrom": {"N1": [2.21, 2.23, 6.86], "N4": [0.01, 11.55, 4.83], "N5": [0.35, 3.26, 8.73], "N10": [2.94, 3.73, 4.25], "N11": [5.02, 1.55, 4.24], "N14": [2.28, 1.27, 4.54], "N18": [4.68, 9.0, 9.88], "N19": [0.33, 0.66, 7.43], "N22": [6.67, 2.45, 9.9], "N34": [4.65, 5.93, 5.5], "N38": [7.61, 8.37, 1.81], "N39": [2.56, 10.2, 0.61], "N42": [6.74, 1.26, 1.93], "N43": [3.7, 1.43, 2.19], "N44": [8.27, 1.84, 4.02], "N46": [8.5, 1.1, 8.62], "N53": [2.54, 10.72, 8.57], "N54": [5.51, 10.05, 2.47], "N62": [0.81, 9.0, 9.32], "Si66": [3.5, 10.28, 9.89], "Si68": [3.48, 2.11, 3.78], "Si71": [3.29, 1.23, 7.87], "Si72": [1.34, 0.84, 5.98], "Si77": [5.28, 0.87, 2.67], "Si81": [8.81, 0.29, 4.42], "Si83": [2.05, 3.54, 8.34], "Si94": [5.27, 1.75, 5.9], "Si96": [7.22, 10.17, 1.84], "Si98": [3.67, 7.0, 6.69], "Si100": [5.74, 4.61, 5.95], "Si101": [3.0, 3.59, 5.96], "Si102": [8.07, 2.19, 2.33], "Si103": [5.07, 2.35, -0.65], "Si111": [7.9, 1.27, 10.27], "N113": [3.59, 2.6, 8.85]}}, {"charge": "−3", "unpaired_electrons": 0, "lowest_of_the_charges_tried_at_fermi_levels": "above 1.83 eV", "formation_energy_in_hse06_ev": 7.48, "formation_energy_in_r2scan_ev": 5.55, "correction_included_in_hse06_ev": 0.95, "bonds_of_the_added_N": "Si at 1.70, Si at 1.81, Si at 1.85 Å", "N_atoms_that_moved_over_1.2_angstrom_and_may_have_moved_the_defect": 2, "unpaired_electrons_tried_in_either_method": [0], "starts": {"HSE06": 1, "r²SCAN": 14}, "largest_force_ev_per_angstrom": 0.025, "relaxed_positions_of_atoms_that_moved_over_0.15_angstrom": {"N1": [2.23, 2.23, 6.85], "N4": [0.03, 11.52, 4.82], "N5": [0.36, 3.25, 8.72], "N10": [2.95, 3.73, 4.25], "N11": [5.02, 1.55, 4.25], "N14": [2.28, 1.27, 4.53], "N18": [4.68, 9.01, 9.87], "N19": [0.36, 0.66, 7.41], "N22": [6.64, 2.44, 9.83], "N34": [4.66, 5.92, 5.51], "N38": [7.61, 8.39, 1.81], "N42": [6.76, 1.19, 2.03], "N43": [3.7, 1.43, 2.2], "N44": [8.32, 1.85, 4.02], "N46": [8.59, 1.04, 8.61], "N53": [2.54, 10.71, 8.57], "N54": [5.48, 10.03, 2.46], "N62": [0.81, 9.0, 9.32], "Si66": [3.49, 10.28, 9.9], "Si68": [3.49, 2.11, 3.78], "Si71": [3.3, 1.24, 7.89], "Si72": [1.36, 0.84, 5.97], "Si77": [5.28, 0.84, 2.7], "Si81": [8.83, 0.29, 4.42], "Si83": [2.06, 3.53, 8.34], "Si94": [5.28, 1.74, 5.92], "Si96": [7.22, 10.21, 1.82], "Si98": [3.68, 6.99, 6.69], "Si101": [3.01, 3.59, 5.97], "Si102": [8.08, 2.18, 2.32], "Si103": [5.14, 2.37, -0.65], "Si111": [7.84, 1.35, 10.19], "N113": [3.58, 2.61, 8.86]}}]}